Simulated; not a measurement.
{"material": "amorphous Zr₀.₆Nb₀.₄O₂.₂ on GaN", "family": "amorphous insulators on GaN and silicon carbide", "design": {"channel": "GaN", "host": "Zr", "guest": "Nb", "share": 0.4, "nitrogen": 0}, "what": "one cell of amorphous Zr₀.₆Nb₀.₄O₂.₂", "formula": "Nb12Zr18O66", "method": "Quenched from the melt with the learned potential PET-MAD, which also gave the vibrations, and relaxed with its cell in r²SCAN (our DFT code). The gap with vibrations is from one snapshot, so its difference from the gap at rest is noisy. A gap is at Γ. It passes over one filled level for every 20 anions, and up to as many empty ones that are spread over fewer than ten atoms. The optical permittivity is from r²SCAN in VASP.", "check_against_measurements": {"summary": "Barriers for holes were compared with 18 photoemission values from three groups, mostly of simple oxides on GaN. A change of insulator within one group's values was 0.63 eV off, against 1.03 eV for predicting no change, but among the metal oxides alone it was hardly better than predicting no change. Barriers for electrons failed the same check (1.6 eV off, no better than no change), and oxynitrides, the interface's own dipole and the other properties are unchecked.", "properties": {"barrier for holes": {"bar": "missed, with an error in a change of 0.63 eV, where 0.5 was allowed and predicting no change gives 1.03", "least_change_taken_as_resolved": "0.65 eV"}}, "failed": {"barrier for electrons": "an error in a change of 1.63 eV, against a bar of 0.50 and 1.60 for predicting no change"}}, "known_limit": "Against 12 measured cases on GaN and SiC, ten of this method's conduction edges were within about 0.8 eV, as often high as low. MgO's was about 3 eV too low, and that of an oxide of Al and Ti 1.5 eV too high. So a change in the barrier for electrons between insulators was no better than predicting none.", "caveats": ["By our own rule, a cell is partly crystallised if its cations' strongest Bragg peak is over half a perfect crystal's. Glassy ones have 0.15 to 0.4 of it, and some lie between.", "The hybrid's gaps of these glasses can miss those of real films by about 2 eV either way. Silica's is 9.9 eV against a measured 8.9 (Afanas'ev and Stesmans, 2000), and MgO's barriers on GaN are 2.3 eV for holes and 0.1 for electrons, against a measured 1.2 and 2.8 (Supardan and colleagues, 2019)."], "quench_ps": 13.8, "partly_crystallised": false, "density_g_cm3": 4.385, "optical_permittivity_zz": 3.896, "gap_ev": {"r2scan": 3.655, "hse06": 4.704, "dielectric_dependent_pbe0": 5.535, "dielectric_dependent_pbe0_with_vibrations": 5.318}, "cations": {"Nb": {"anions_around": 5.417, "median_bond_angstrom": 1.955}, "Zr": {"anions_around": 6.278, "median_bond_angstrom": 2.14}}, "largest_force_left_ev_angstrom": 0.032, "structure_from_learned_potential": {"lattice_angstrom": [[11.33, 0.0, 0.0], [0.0, 11.33, 0.0], [0.0, 0.0, 11.33]], "sites_fractional": [["Nb", 0.9379, 0.0127, 0.3565], ["O", 0.8087, 0.6028, 0.3663], ["O", 0.913, 0.822, 0.7203], ["O", 0.8618, 0.5859, 0.7421], ["Nb", 0.757, 0.6773, 0.206], ["Zr", 0.757, 0.9427, 0.1094], ["Zr", 0.0412, 0.7933, 0.1474], ["Zr", 0.0267, 0.499, 0.0703], ["O", 0.9364, 0.6418, 0.1934], ["O", 0.0591, 0.4537, 0.6966], ["O", 0.7229, 0.6999, 0.5764], ["Zr", 0.2303, 0.0395, 0.1267], ["O", 0.6392, 0.5663, 0.2221], ["O", 0.6041, 0.0151, 0.1397], ["O", 0.8563, 0.1045, 0.0556], ["Zr", 0.5501, 0.9938, 0.7017], ["Zr", 0.3905, 0.9809, 0.4219], ["O", 0.4976, 0.4129, 0.3942], ["Nb", 0.3689, 0.4062, 0.2988], ["O", 0.7032, 0.9423, 0.6209], ["O", 0.1307, 0.0942, 0.9504], ["O", 0.1646, 0.5415, 0.4735], ["O", 0.6144, 0.2183, 0.0128], ["O", 0.9527, 0.1895, 0.3376], ["O", 0.0928, 0.9201, 0.6026], ["Nb", 0.1961, 0.745, 0.9207], ["O", 0.7853, 0.7621, 0.0521], ["O", 0.2716, 0.3387, 0.6169], ["Zr", 0.6588, 0.3181, 0.6754], ["Nb", 0.1307, 0.4032, 0.5642], ["Nb", 0.8165, 0.8298, 0.5841], ["O", 0.3364, 0.5749, 0.3023], ["O", 0.3391, 0.818, 0.3759], ["O", 0.0737, 0.6798, 0.8164], ["Nb", 0.6763, 0.5984, 0.7163], ["Nb", 0.2555, 0.6814, 0.4021], ["O", 0.091, 0.4831, 0.242], ["Zr", 0.2676, 0.0222, 0.8577], ["O", 0.2519, 0.8901, 0.9901], ["O", 0.8618, 0.2562, 0.8876], ["Zr", 0.9898, 0.5842, 0.3765], ["O", 0.6931, 0.4457, 0.7996], ["O", 0.9836, 0.6848, 0.5302], ["O", 0.5156, 0.6386, 0.695], ["O", 0.4912, 0.1092, 0.5449], ["O", 0.7183, 0.9823, 0.9312], ["Zr", 0.9998, 0.2115, 0.0106], ["O", 0.3238, 0.6692, 0.8626], ["O", 0.2256, 0.8574, 0.7734], ["O", 0.4045, 0.326, 0.1649], ["O", 0.9606, 0.3391, 0.1354], ["O", 0.2562, 0.7155, 0.5779], ["Zr", 0.8785, 0.2594, 0.4967], ["O", 0.9247, 0.9261, 0.2082], ["Zr", 0.3907, 0.7639, 0.7113], ["Nb", 0.1099, 0.0736, 0.5589], ["O", 0.1252, 0.1832, 0.1595], ["O", 0.7714, 0.3484, 0.3737], ["O", 0.7048, 0.7173, 0.827], ["O", 0.7064, 0.8183, 0.2542], ["O", 0.4767, 0.8833, 0.8114], ["O", 0.4341, 0.8964, 0.5913], ["O", 0.2768, 0.1076, 0.4991], ["O", 0.1005, 0.0198, 0.391], ["O", 0.1432, 0.6495, 0.056], ["Zr", 0.8778, 0.7175, 0.8811], ["O", 0.004, 0.8208, 0.9788], ["Nb", 0.3642, 0.1953, 0.6329], ["Nb", 0.7301, 0.1473, 0.9258], ["Zr", 0.6715, 0.4789, 0.3917], ["O", 0.8513, 0.3311, 0.6603], ["Zr", 0.071, 0.3069, 0.2794], ["O", 0.3613, 0.0597, 0.2487], ["O", 0.6571, 0.1531, 0.7706], ["O", 0.559, 0.9666, 0.3872], ["Zr", 0.9109, 0.4277, 0.8065], ["O", 0.0653, 0.245, 0.5523], ["O", 0.2371, 0.3285, 0.3637], ["Zr", 0.491, 0.1475, 0.131], ["O", 0.8966, 0.5537, 0.9625], ["O", 0.4108, 0.1052, 0.7685], ["O", 0.9891, 0.4086, 0.438], ["O", 0.0501, 0.3792, 0.9335], ["O", 0.5558, 0.2011, 0.299], ["O", 0.4839, 0.3053, 0.6641], ["Nb", 0.6338, 0.1121, 0.4046], ["O", 0.6656, 0.4732, 0.5716], ["O", 0.7042, 0.2022, 0.5347], ["Zr", 0.0865, 0.7518, 0.6535], ["O", 0.7708, 0.066, 0.3284], ["O", 0.931, 0.0787, 0.5322], ["O", 0.201, 0.1144, 0.7051], ["O", 0.3645, 0.0913, 0.011], ["O", 0.115, 0.7157, 0.3259], ["O", 0.1642, 0.8986, 0.1967], ["O", 0.8798, 0.8747, 0.4365]]}, "structure_after_r2scan": {"lattice_angstrom": [[11.393, 0.125, -0.116], [0.125, 11.238, -0.201], [-0.116, -0.201, 11.284]], "sites_fractional": [["Nb", 0.9353, 0.0129, 0.3623], ["O", 0.811, 0.6058, 0.3612], ["O", 0.9103, 0.8201, 0.7239], ["O", 0.8591, 0.5821, 0.741], ["Nb", 0.7577, 0.6751, 0.2003], ["Zr", 0.7564, 0.9454, 0.1145], ["Zr", 0.0392, 0.7909, 0.1472], ["Zr", 0.0331, 0.4962, 0.0705], ["O", 0.9386, 0.6383, 0.1915], ["O", 0.0568, 0.4531, 0.6978], ["O", 0.719, 0.691, 0.57], ["Zr", 0.2328, 0.0311, 0.1238], ["O", 0.6411, 0.5674, 0.2177], ["O", 0.5999, 0.0143, 0.1433], ["O", 0.8607, 0.1017, 0.0529], ["Zr", 0.5482, 0.9949, 0.7028], ["Zr", 0.3951, 0.9805, 0.419], ["O", 0.5013, 0.4261, 0.3906], ["Nb", 0.3679, 0.4046, 0.3015], ["O", 0.7014, 0.9341, 0.6308], ["O", 0.1362, 0.0885, 0.9472], ["O", 0.1608, 0.5483, 0.4782], ["O", 0.6154, 0.2188, 0.0198], ["O", 0.9548, 0.1872, 0.3351], ["O", 0.0784, 0.9323, 0.6169], ["Nb", 0.1994, 0.7403, 0.9217], ["O", 0.7894, 0.7638, 0.0501], ["O", 0.2713, 0.3443, 0.6223], ["Zr", 0.6601, 0.3132, 0.6745], ["Nb", 0.1319, 0.4082, 0.5651], ["Nb", 0.8134, 0.8204, 0.5839], ["O", 0.3268, 0.5715, 0.3016], ["O", 0.3382, 0.8167, 0.3756], ["O", 0.0771, 0.6776, 0.8119], ["Nb", 0.6754, 0.5958, 0.7151], ["Nb", 0.2517, 0.6855, 0.4029], ["O", 0.0954, 0.4816, 0.244], ["Zr", 0.28, 0.019, 0.855], ["O", 0.2605, 0.8864, 0.9889], ["O", 0.8614, 0.2547, 0.8894], ["Zr", 0.9902, 0.5882, 0.3755], ["O", 0.6919, 0.4457, 0.8], ["O", 0.9758, 0.695, 0.5301], ["O", 0.5153, 0.6404, 0.6944], ["O", 0.4931, 0.1058, 0.5502], ["O", 0.7136, 0.9837, 0.934], ["Zr", 0.0035, 0.2046, 0.0076], ["O", 0.3261, 0.666, 0.8581], ["O", 0.2211, 0.8541, 0.7735], ["O", 0.3968, 0.3256, 0.1622], ["O", 0.965, 0.3383, 0.1341], ["O", 0.2545, 0.7239, 0.5771], ["Zr", 0.8792, 0.2666, 0.4924], ["O", 0.9247, 0.9216, 0.2116], ["Zr", 0.3872, 0.7656, 0.7102], ["Nb", 0.1122, 0.0773, 0.5616], ["O", 0.1259, 0.1764, 0.1608], ["O", 0.7676, 0.3511, 0.3711], ["O", 0.7054, 0.7231, 0.8231], ["O", 0.7073, 0.818, 0.2514], ["O", 0.4545, 0.8993, 0.8153], ["O", 0.4395, 0.8913, 0.5911], ["O", 0.2784, 0.1044, 0.5014], ["O", 0.0978, 0.0064, 0.3969], ["O", 0.1467, 0.6451, 0.0535], ["Zr", 0.8783, 0.7175, 0.8793], ["O", 0.0075, 0.8196, 0.9783], ["Nb", 0.3668, 0.1998, 0.6356], ["Nb", 0.731, 0.1481, 0.9294], ["Zr", 0.673, 0.4885, 0.3926], ["O", 0.8522, 0.3277, 0.6607], ["Zr", 0.0723, 0.3047, 0.2802], ["O", 0.3622, 0.0535, 0.2487], ["O", 0.6589, 0.1538, 0.771], ["O", 0.5651, 0.9627, 0.3906], ["Zr", 0.9125, 0.4239, 0.8085], ["O", 0.0683, 0.2478, 0.5475], ["O", 0.2392, 0.3288, 0.3682], ["Zr", 0.4893, 0.1498, 0.1301], ["O", 0.9026, 0.5526, 0.9605], ["O", 0.4157, 0.1184, 0.773], ["O", 0.9891, 0.4122, 0.4359], ["O", 0.0537, 0.3716, 0.9331], ["O", 0.5407, 0.2011, 0.308], ["O", 0.4861, 0.3106, 0.6587], ["Nb", 0.6371, 0.109, 0.3964], ["O", 0.6669, 0.4681, 0.5726], ["O", 0.708, 0.198, 0.5278], ["Zr", 0.0837, 0.7614, 0.6581], ["O", 0.7691, 0.0669, 0.3083], ["O", 0.9296, 0.0875, 0.5302], ["O", 0.2073, 0.1173, 0.7062], ["O", 0.366, 0.0896, 0.0119], ["O", 0.1095, 0.722, 0.3294], ["O", 0.1654, 0.8934, 0.1926], ["O", 0.8654, 0.8829, 0.4409]]}, "run_times": ["r²SCAN and HSE06 on the channel's crystal in our DFT code (4 atoms): 11 s on 16 vCPUs (Intel Xeon).", "melt, quench and vibrations of the glass with PET-MAD, 6 runs (96 atoms): 1,374 to 2,342 s each on 4 vCPUs (AMD EPYC).", "r²SCAN relaxation of the glass in our DFT code, 6 runs (96 atoms): 196 to 757 s each on 16 vCPUs (Intel Xeon).", "levels of the glass in our DFT code, once with HSE06 and twice with dielectric-dependent PBE0, 6 runs (96 atoms): 239 to 352 s each on 16 vCPUs (AMD EPYC, Intel Xeon).", "melt and quench of the insulator on the channel with PET-MAD, 10 runs (289 atoms): 1,185 to 1,449 s each on 16 vCPUs (AMD EPYC).", "r²SCAN relaxation of the stack in our DFT code, 10 runs (379 atoms): 401 to 1,022 s each on 16 vCPUs (Intel Xeon)."]}